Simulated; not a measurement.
{"formula": "K3Cu3Nb2Se8", "space_group": "C2/c", "property": "Bader charges", "method": {"name": "r²SCAN+rVV10, with Bader's analysis of the density", "program": "our DFT code", "known_error": "In our tests on over 100 crystals, our DFT code's and VASP's mean charges of an element differed by 0.01 e in the median, and by about 0.3 e at most, in perchlorates, where our DFT code's match a calculation with all the electrons."}, "notes": ["Sites are numbered by element in the order of the structure's list, and are given only where an element's atoms differ by 0.05 e or more.", "A Bader charge is not an oxidation state: in a salt it's usually smaller, and in an alloy it also counts how the atoms share the space.", "Our own script averages the atoms' charges, and gives any maximum of the density on a bond between two like atoms of a non-metal or metalloid to those atoms.", "The remaining notes are on the crystal's structure and ground state.", "r²SCAN+rVV10 puts Cu's and Ag's filled d levels too high, so such a compound's gap is typically 0.6 to 1.1 eV too narrow, and can close."], "structure": {"cell": {"a": 24.044, "b": 5.671, "c": 14.856, "beta": 122.11}, "sites": [["K", "4a", 0, 0, 0], ["K", "8f", 0.1861, 0.4775, 0.0885], ["Cu", "4e", 0, 0.7375, 0.25], ["Cu", "8f", 0.1236, 0.2316, 0.28], ["Nb", "8f", 0.1267, 0.2689, 0.7807], ["Se", "8f", 0.0338, 0.4886, 0.154], ["Se", "8f", 0.093, 0.0251, 0.8786], ["Se", "8f", 0.1595, 0.0152, 0.686], ["Se", "8f", 0.2163, 0.479, 0.3973]], "relaxed_in": "r²SCAN+rVV10", "starting_structure": "a calculated one from the Materials Project"}, "values": {"mean_charges_e": {"K": 0.84, "Cu": 0.33, "Nb": 1.61, "Se": -0.84}, "charges_of_unlike_sites_e": {"Se1": -0.82, "Se2": -0.79, "Se3": -0.93, "Se4": -0.83}, "mean_basin_volumes_Å3": {"K": 22.5, "Cu": 14.8, "Nb": 15.0, "Se": 35.8}}, "ground_state": {"method": "r²SCAN+rVV10", "program": "our DFT code", "energy_above_hull_meV_per_atom": 0, "magnetic_order": "none"}, "run_times": {"this_property": ["Our DFT code, r²SCAN+rVV10 single point with Bader charges (32 atoms, 54 k-points): 57 s on 16 vCPUs (AMD EPYC)."]}}